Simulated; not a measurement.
{"property": "capture of carriers at a defect's level", "host": "α-quartz SiO₂", "formula": "SiO2", "space_group": "P3_221", "defect": "Al on a site of Si next to an interstitial Na", "symbol": "Al_Si–Na_i", "level": "(-1/-2)", "method": "Every value is calculated by DFT, and not measured, in our plane-wave PAW DFT code. Each is under its method's name: the screened hybrid HSE06; DD-r²SCAN, which is r²SCAN with a share of 1/ε∞ = 0.417 of unscreened exact exchange; the middle-range hybrid HISS; or plain r²SCAN, whose gap is too narrow. The cell has 144 sites, on r²SCAN's lattice, with one mean-value k-point and smooth cutoffs centred on 510 eV (HSE06 and HISS) and 540 eV (DD-r²SCAN and r²SCAN). Each charge's start came from a search of many sites, shapes and spins in r²SCAN and HSE06, on an earlier build. HSE06 relaxed those starts. To find two states that a downhill path joins, one charge's structure is then given the other charge and relaxed. Each method relaxed both states at those spins, and followed each along the line through the minima, with closed shells kept unpolarised. Lower electronic states were searched for at both minima's structures, and not at the other points. The points take a looser SCF tolerance than the default, which moved a test's energy by under 0.2 meV. Where the carrier leaves its orbital on the defect, the difference of the two curves is extended as a straight line. Levels have Kumagai and Oba's correction (Phys. Rev. B 89, 195205), and count from that method's own band edges. The ions beyond the cell are added, as a second vibration that a point charge displaces, to the relaxation energies, Huang–Rhys factors, light, barriers and cross-sections. Cross-sections follow Alkauskas, Yan and Van de Walle (Phys. Rev. B 90, 075202), on each method's anharmonic curves. All take HSE06's electron–phonon coupling with the bands within 26 meV of the edge, uncorrected for the cell's charge, and a point charge's Sommerfeld factor at HSE06's harmonic mean mass. That analysis is by our own code. There is no spin–orbit coupling, dispersion term, vibrational entropy or narrowing of the gap by vibrations.", "lab_check": {"result": "This kind missed most of the marks that were set before it was compared with measurements. Only its levels passed. The figures are HSE06's, mostly for Si, Ge and GaN, and no gate oxide or silicon nitride was checked.", "levels": "Passed in HSE06 and DD-r²SCAN, and missed in the other two. 55 of 57 were found, and missed by 0.13 eV on average (10% of the gap), and by up to 0.67. DD-r²SCAN's missed by 0.13, HISS's by 0.18 and r²SCAN's by 0.28. Differences within a host missed by 0.14 eV, which is 90% of their mean size, though those over 0.2 eV had the right sign in 93% of pairs. The only three in oxides (Ga₂O₃ and ZnO) were all about 0.4 eV too shallow (34 to 71% of their depth). HSE06's gaps of GaN and AlN are 8% too narrow, and the other hybrids' 5 to 16% too wide. Oxides' gaps may be further off.", "relaxation_energies": "Missed. 20 were too large by 0.17 eV on average (53% of the measured mean), as an offset and not a factor, and the other hybrids' were larger still. In GaN about 0.07 eV of that comes from how the measured ones are defined. Changes within a host were good to 28%, and those over 0.1 eV had the right sign in 96% of pairs. Ten phonon energies were 37% too low, largely as they leave out the ions beyond the cell.", "light": "Missed. All 16 energies were too low, by 0.45 eV on average (17%; DD-r²SCAN's missed by 12% and HISS's by 11%) and by up to 1.3 in ZnO, though changes over 0.2 eV within a host all had the right sign. Ten widths in GaN were within 11% on average, but their order was unreliable.", "cross_sections": "Missed badly. 30 of 44 got a value. The 16 that release under three times their relaxation energy were off by a median factor of 10, and by up to 10⁵. The other 14 were off by a median factor of about 6,000, and by up to 10¹⁰ or more, nearly all too low, as were all 7 at attractive centres.", "barriers": "Missed. The cross-sections' own had a value for only 11, which missed by 0.02 eV on average, or as much as their size. Of the 16 classical barriers on the curves, 8 were under 0.1 eV, and the rest were 0.12 to 2.3 eV. So a high barrier or a small cross-section here doesn't show that the real capture is slow."}, "known_error": "A random sample, of 69 levels of 25 defects, was repeated in HSE06 in a cell about twice as large, at one k-point. In gaps over 2 eV the levels moved by 0.3% of the gap on average, the relaxation energies by 1.5% of their mean and the barriers by 5% of theirs. In narrower gaps those were 1.3%, 7% and 27%, the last mostly in a few cases. Cross-sections typically moved under twofold, but at worst by over 10⁵ (in Ge). By the later, fuller set of those repeats, about one in nine distances between the minima, and one in seven Huang–Rhys factors, moved by 10% or more. Searching 26 crossings in all coordinates changed their barriers by about 20% of their mean, and lowered 5 by over 0.1 eV. In a small cell, VASP's HSE06 repeated 172 sums of the two relaxation energies to 0.3% of their mean in the wider gaps, and to 0.5% in the narrower. In one more it ended in another electronic state, and was 55% higher. A barrier that rests on an extended curve is rough. Searching 61 defects again, with three times the random moves, found a lower state at 7 of their 183 stable charges (4%).", "definitions": "Q is the mass-weighted distance along the straight line from the higher charge's minimum (x = 0) to the lower's (x = 1). A charge's relaxation energy is its energy at the other's structure above its own minimum. Its phonon energy is from the cell's curvature along Q about that minimum, and its Huang–Rhys factor counts the phonons in its relaxation. A barrier on the curves is the least classical energy at which the two states meet, with the carrier at its band's edge. Tunnelling or a crossing off the line can make a real activation energy far lower, and a repulsive centre's field adds to it. Marcus's is (released − λ)²/4λ, for the mean relaxation energy λ, where the two are within twofold. A capture is inverted if it releases more than the final charge's relaxation energy. Light's energies are vertical ones, between the level and that band's edge. They're given where they lie in the gap and both charges keep the carrier on the defect, and don't show that it glows. A width is at half height, for a Gaussian. It takes one vibration along the line for all those in the cell, and so is narrower than they would give wherever soft and stiff ones both take part. A cross-section is for direct capture by many phonons alone, into one final structure, and is the coefficient over √(3kT/m), with the density-of-states mass. It leaves out capture through excited or hydrogen-like states, other vibrations, Auger capture and light, so a real one can be far larger. The carrier is taken to be in its band, though many oxides trap holes by themselves. A host's atom between the sites, with an empty site beside it, has sometimes just swung aside by about 1 Å, with its bonds whole. A small v is a vacancy.", "notes_with_values_in_HSE06_unless_they_name_another_method": ["Some of these results are doubtful; see the notes after them."], "band_gap_eV": {"HSE06": 7.82, "DD-r²SCAN": 10.58, "HISS": 8.97, "r²SCAN": 6.61}, "level_above_valence_band_eV": {"HSE06": 6.06, "DD-r²SCAN": 8.11, "HISS": 7.39, "r²SCAN": 5.19}, "distance_between_the_minima_u½Å": {"HSE06": 8.12, "DD-r²SCAN": 8.53, "HISS": 12.39, "r²SCAN": 8.04}, "longest_move_of_an_atom_Å": {"HSE06": 0.61, "DD-r²SCAN": 0.64, "HISS": 1.27, "r²SCAN": 0.62}, "part_of_each_relaxation_energy_from_ions_beyond_the_cell_eV": 0.33, "states": [{"charge": -1, "net_spin_μB": 1, "structure_in_HSE06": "One Si lies between the sites, with 3 O at 1.60 to 1.65 Å. One Na lies between the sites, with 5 O at 2.18 to 2.64 Å. One Al lies on a 4-fold site of Si, with 4 O at 1.70 to 1.75 Å. A 4-fold site of Si is empty, 1.03 Å from the Si, 2.29 Å from the Na and 5.11 Å from the Al.", "relaxation_energy_eV": {"HSE06": 2.8, "DD-r²SCAN": 3.17, "HISS": 3.54, "r²SCAN": 2.63}, "phonon_energy_meV": {"HSE06": 21, "DD-r²SCAN": 21, "HISS": 39, "r²SCAN": 22}, "Huang_Rhys_factor": {"HSE06": 120.0, "DD-r²SCAN": 140.0, "HISS": 85.0, "r²SCAN": 110.0}}, {"charge": -2, "net_spin_μB": 0, "structure_in_HSE06": "One Si lies between the sites, with 3 O at 1.63 to 1.70 Å and 1 Si at 2.48 Å. One Na lies between the sites, with 5 O at 2.15 to 2.76 Å. One Al lies on a 4-fold site of Si, with 4 O at 1.70 to 1.75 Å. A 4-fold site of Si is empty, 1.62 Å from the Si, 2.16 Å from the Na and 5.06 Å from the Al.", "relaxation_is_a_rough_one_from_an_extended_curve_in": "HISS", "relaxation_energy_eV": {"HSE06": 2.4, "DD-r²SCAN": 2.55, "HISS": 3.51, "r²SCAN": 2.21}, "phonon_energy_meV": {"HSE06": 30, "DD-r²SCAN": 29, "HISS": 31, "r²SCAN": 29}, "Huang_Rhys_factor": {"HSE06": 72.0, "DD-r²SCAN": 79.0, "HISS": 100.0, "r²SCAN": 67.0}}], "electron_capture": {"reaction": "Al_Si–Na_i(-1) + e⁻ → Al_Si–Na_i(-2)", "centre": "repulsive", "energy_released_eV": {"HSE06": 1.77, "DD-r²SCAN": 2.47, "HISS": 1.59, "r²SCAN": 1.41}, "barrier_on_the_curves_eV": {"DD-r²SCAN": 0.0}, "Marcus's_barrier_eV": {"HSE06": 0.07, "DD-r²SCAN": 0.01, "HISS": 0.27, "r²SCAN": 0.1}, "absorbed_light_that_frees_the_carrier_eV": {"HSE06": 4.57, "DD-r²SCAN": 5.64, "HISS": 5.12, "r²SCAN": 4.05}, "doubts_on_the_cross_section": "A point charge overstates the repulsion of so heavy or weakly screened a carrier.", "direct_multiphonon_cross_section_at_300_K_cm²": {"HSE06": 5e-19, "r²SCAN": 1.9e-20}, "in_HSE06": {"coupling_eV_per_u½Å": 0.067, "coupling_taken_at": "Al_Si–Na_i(-2)", "Sommerfeld_factor_at_300_K": 3.5e-05, "coefficient_at_300_K_cm³_per_s": 8.4e-12, "cross_section_cm²": {"150 K": 5.4e-21, "450 K": 4.2e-18}, "its_activation_energy_near_300_K_eV": 0.15}}, "hole_capture": {"reaction": "Al_Si–Na_i(-2) + h⁺ → Al_Si–Na_i(-1)", "centre": "attractive", "energy_released_eV": {"HSE06": 6.06, "DD-r²SCAN": 8.11, "HISS": 7.39, "r²SCAN": 5.19}, "barrier_rests_on_an_extended_curve_in": "DD-r²SCAN", "barrier_on_the_curves_eV": {"HSE06": "not found, as too few points count", "DD-r²SCAN": "over 2.5", "HISS": "not found, as too few points count", "r²SCAN": "not found, as too few points count"}, "Marcus's_barrier_eV": {"HSE06": 1.15, "DD-r²SCAN": 2.41, "HISS": 1.06, "r²SCAN": 0.79}, "emitted_light_eV": {"HSE06": 3.25, "DD-r²SCAN": 4.94, "HISS": 3.85, "r²SCAN": 2.56}, "its_width_at_0_K_eV": {"HSE06": 0.61, "DD-r²SCAN": 0.68, "HISS": 0.62, "r²SCAN": 0.57}, "no_cross_section": "The curves give none."}, "agreement_between_methods": {"the_level_lies": {"in the gap's upper half": "HSE06, DD-r²SCAN, HISS and r²SCAN"}, "the_electron's_capture_is": {"not inverted": "HSE06, DD-r²SCAN, HISS and r²SCAN"}, "the_hole's_capture_is": {"inverted": "HSE06, DD-r²SCAN, HISS and r²SCAN"}, "range_of_λ_among_the_hybrids_as_percent_of_its_mean": 31}, "atoms_in_HSE06": {"orbital_that_takes_the_carrier": "By Löwdin's projections at x = 0.5 and one k-point, which can make like atoms differ, it has 55% on Si1 (mostly p), 8% on Si2 (mostly p), 6% on O2 (mostly p), 6% on O11 (mostly p) and 5% on O3 (mostly p), and 1% on the half of the atoms that is furthest from the defect.", "bonds_and_near_distances_that_change_most_Å_from_-1_to_-2": ["Si1–Si2 3.499 → 2.479", "O12–Na1 3.049 → 2.797", "O9–Na1 2.641 → 2.882", "Na1–O3 2.840 → 3.062", "O10–Na1 2.883 → 2.757", "Si2–O14 1.603 → 1.715"], "columns": "atom | place at x = 0, in Å from the defect's middle | move to x = 1, in Å | moments at x = 0 and 1, in μB | Bader charges likewise", "nearest_atoms": ["Na1 | -0.27 0.62 -0.03 | -0.16 -0.19 -0.04 | 0.00 0.00 | 0.88 0.89", "Al1 | 0.12 3.26 -1.06 | -0.03 -0.03 0.03 | 0.00 0.00 | 2.59 2.59", "Si1 | 0.15 -2.38 0.29 | -0.10 -0.51 -0.30 | 0.58 0.00 | 2.58 1.98", "O1 | -1.01 -1.44 -0.42 | 0.02 -0.29 -0.26 | 0.07 0.00 | -1.69 -1.69", "O2 | -0.27 -2.97 1.73 | -0.16 -0.01 -0.17 | 0.08 0.00 | -1.69 -1.68", "O3 | 1.55 -1.55 0.21 | -0.11 -0.44 -0.18 | 0.08 0.00 | -1.69 -1.68", "O4 | -0.46 4.69 -1.79 | -0.03 -0.02 0.05 | 0.00 0.00 | -1.68 -1.68", "O5 | 1.67 3.44 -0.37 | -0.03 -0.05 0.01 | 0.00 0.00 | -1.68 -1.68", "O6 | -0.16 -0.22 1.98 | -0.11 0.11 0.01 | 0.00 0.00 | -1.62 -1.62", "O7 | -0.97 2.71 0.19 | -0.05 -0.07 -0.01 | 0.00 0.00 | -1.68 -1.69", "O8 | 0.12 1.87 -2.14 | -0.06 0.00 0.00 | 0.00 0.00 | -1.68 -1.69", "O9 | 1.82 1.42 1.37 | 0.05 -0.04 0.01 | 0.00 0.00 | -1.69 -1.69", "O10 | 2.02 0.17 -1.73 | -0.18 -0.08 0.13 | 0.00 0.00 | -1.68 -1.68", "O11 | -0.61 -4.29 -1.82 | -0.50 -0.23 -0.26 | 0.05 0.00 | -1.69 -1.69", "O12 | -2.79 0.02 -1.63 | 0.06 -0.01 0.03 | 0.00 0.00 | -1.68 -1.68", "O13 | 1.43 -5.33 -0.45 | 0.16 0.01 0.00 | 0.02 0.00 | -1.69 -1.69", "Si2 | -0.04 -5.59 -1.07 | 0.02 0.43 0.09 | 0.03 0.00 | 3.35 3.14", "O14 | 0.05 -6.75 -2.18 | 0.14 0.25 0.14 | 0.00 0.00 | -1.68 -1.66", "O15 | -2.46 -4.69 -3.65 | -0.25 0.29 -0.46 | 0.00 0.00 | -1.68 -1.68"]}, "curves_in_HSE06": {"columns": "x | Q in u½Å | the cell's energy in eV above its own minimum, of Al_Si–Na_i(-1) | of Al_Si–Na_i(-2). Brackets mark a point that the curve leaves out, as one charge's electrons are changing their state there or before it, and a dash one that wasn't obtained.", "points": ["-0.75 | -6.08 | 2.601 | 5.515", "-0.56 | -4.55 | 1.409 | 4.247", "-0.38 | -3.09 | 0.619 | 3.311", "-0.21 | -1.71 | 0.179 | 2.652", "0.00 | 0.00 | 0.000 | 2.064", "0.17 | 1.35 | 0.093 | 1.695", "0.33 | 2.71 | 0.336 | 1.332", "0.50 | 4.06 | 0.688 | 0.931", "0.67 | 5.42 | 1.139 | 0.511", "0.83 | 6.77 | 1.719 | 0.156", "1.00 | 8.12 | 2.471 | 0.000", "1.17 | 9.47 | (3.347) | 0.222", "1.27 | 10.29 | (3.994) | 0.632", "1.38 | 11.20 | (4.952) | 1.440", "1.49 | 12.07 | – | 2.649"]}, "host_crystal": {"primitive_cell_Å": ["4.9192 0.0000 0.0000", "-2.4596 4.2602 0.0000", "0.0000 0.0000 5.4160"], "supercell_matrix": [[-2, 1, 0], [-2, -3, 0], [2, 1, 2]], "nearest_image_Å": 13, "means_over_directions_in_r²SCAN": {"optical_permittivity": 2.4, "static_permittivity": 4.5, "mean_longitudinal_optical_phonon_meV": 124}, "masses_of_one_band_and_valley_in_HSE06": {"electron": {"density_of_states": 0.49, "harmonic_mean": 0.49}, "hole": {"density_of_states": 4.2, "harmonic_mean": 3.0}}}, "notes_on_the_results": {"notes_with_values_in_HSE06_unless_they_name_another_method": ["This Al_Si–Na_i(-1) lies 0.50 eV above the lowest that was found at that charge, and so is metastable. The level between the two charges' lowest states is at 6.56 eV from the valence band's edge.", "Al_Si–Na_i(-1) is never the lowest charge (a negative U), by at least 0.97 eV: 0 and -2 are equal at 7.52 eV from the valence band's edge.", "In the search for starts this pair at -2 lay above its separated parts at every Fermi level, so there it isn't bound, and would last only while they can't move.", "In HSE06, DD-r²SCAN, HISS and r²SCAN an atom moves by over 0.6 Å, so one straight vibration describes the change only roughly.", "In DD-r²SCAN and HISS an atom ended over 0.25 Å from its start, so the values are for another structure than HSE06's.", "In r²SCAN the carrier moves to other atoms on the way to the valence band, and the curves follow it. Its first orbital might give a lower barrier.", "A level that involves a strongly relaxed state can depend on the cell. "]}, "run_times": ["HSE06 relaxation and search for lower electronic states in our DFT code, 4 runs (145 atoms): 20 to 40 s each on one H100.", "HSE06 in our DFT code: both charges' relaxations, the points of both curves, and the searches for lower electronic states (145 atoms): 145 s on one H100.", "HSE06 relaxation of the perfect supercell, and band edges in the primitive cell, in our DFT code (144 atoms): 15 s on one H200.", "HSE06 electron–phonon couplings with the band edges in our DFT code (145 atoms): 135 s on one H100.", "DD-r²SCAN in our DFT code: both charges' relaxations, the points of both curves, and the searches for lower electronic states (145 atoms): 251 s on one H100.", "DD-r²SCAN relaxation of the perfect supercell, and band edges in the primitive cell, in our DFT code (144 atoms): 14 s on one H200.", "HISS in our DFT code: both charges' relaxations, the points of both curves, and the searches for lower electronic states (145 atoms): 234 s on one H100.", "HISS relaxation of the perfect supercell, and band edges in the primitive cell, in our DFT code (144 atoms): 24 s on one H200.", "r²SCAN in our DFT code: both charges' relaxations, the points of both curves, and the searches for lower electronic states (145 atoms): 624 s on 32 vCPUs (AMD EPYC 9755).", "r²SCAN relaxation of the perfect supercell, and band edges in the primitive cell, in our DFT code (144 atoms): 10 s on 32 vCPUs (AMD EPYC)."]}